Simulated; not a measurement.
{"material": "amorphous SiO₂/largely crystalline HfO₂ with an oxide layer of 50% Bi and 50% Zr", "family": "dipole layers between amorphous silica and largely crystalline hafnia", "design": {"dopant": "Bi", "codopant": "Zr", "share": 50}, "added_cations_1e14_per_cm2": {"Bi": 3.63, "Zr": 3.63}, "method": "Learned potentials made this structure. NEP89 quenched the two films, and PET-MAD relaxed them, and then, with every mass set to 25 u, melted the middle of the stack at 5000 K, held it at 3200 K for 4.5 ps, cooled it to 1400 K in 9 ps and then to 100 K, and relaxed it. r²SCAN at 500 eV (PAW, Γ point, dipole correction) then relaxed it for up to 12 steps, towards 0.12 eV/Å. Atoms tagged 0 stayed where the potentials put them, and those tagged 2 moved as one body. The undoped stacks' and crystalline oxides' values were calculated beforehand in the DFT code, with the same PAW files. A threshold shift is the vacuum step of a blank, which is the same stack with a layer of HfO₂, less this stack's.", "check_against_measurements": "This method missed its check: for six elements, differences between mean shifts were 0.32 V off, where 0.25 was allowed and predicting no change gives 0.44. That supports a large change's direction, and not its size. The other quantities are unchecked. No measured shift was compared for Bi. No measured shift was compared for Zr.", "limits": "There is no silicon channel, gate metal or fixed charge, and the layer was put at the interface by hand. The potentials have no explicit long-range electrostatics. PET-MAD's energies favour large dipoles more than r²SCAN's do, so it probably exaggerates differences between layers. The slab's free faces can set its gap. The melt's height is fixed by an assumed volume for each oxide, which the added thickness mostly repeats.", "note": "This is one small glass. Its step scatters from glass to glass by 0.6 to 1.2 V, depending on the layer, so only the mean of many is a prediction. A state's shares are as the DFT code divides it among the atoms, and another division would give other shares.", "zero_of_the_shifts": "The blank only adds HfO₂ to HfO₂, which should shift nothing, yet its vacuum step lies 0.26 ± 0.05 V from that of the stack with no layer, for an unknown cause. So the zero of these shifts is unsure by about that much, and those from the blank were mostly more negative than the measured ones.", "threshold_shift_of_all_cells_V": {"mean": -0.333, "standard_error": 0.068, "cells": 127, "mean_from_the_stack_with_no_layer": -0.069}, "r2SCAN": {"vacuum_step_hafnia_less_silica_eV": -1.96, "slab_gap_eV": 2.479, "highest_filled_state_shares": {"Si": 0.05, "O": 0.77, "Hf": 0.0, "Bi": 0.17, "Zr": 0.01}, "lowest_empty_state_shares": {"Si": 0.01, "O": 0.39, "Hf": 0.06, "Bi": 0.51, "Zr": 0.03}, "threshold_shift_V": -0.182, "largest_force_left_eV_per_angstrom": 0.727, "dopants": {"Bi": {"effective_coordination_number": 3.44, "oxygen_bond_angstrom": 2.171, "share_of_its_oxygens_on_Si": 0.46, "share_of_its_oxygens_on_Hf": 0.31}, "Zr": {"effective_coordination_number": 4.61, "oxygen_bond_angstrom": 2.043, "share_of_its_oxygens_on_Si": 0.32, "share_of_its_oxygens_on_Hf": 0.63}}, "Si_O_Si_bridges": 43, "oxygens_on_one_Si": 10, "O_O_bonds": 0}, "structure_from_the_learned_potentials": {"cell_angstrom": [10.5, 10.5, 30.0], "elements": "Si Si O O O Si O Si Si O O Si O O Si O O O O O O Si O O Si Si Si Si O O O Si O O O O Si O Si O O O O O Si O O O Si O O Si O Si O O Si O O O Si O Si O O O O O Si O Si O Hf O Hf O O O O O O O O O Hf Hf Hf Hf O O O O O O O Hf Hf Hf O O O O O Hf Hf O O O O Hf O Hf O O O Hf O Hf Hf O Hf O O Hf O O O O Hf Hf Hf O Hf O O O O O Hf O Hf O O O Bi Zr O O O O Zr Zr O Bi Zr O O O O Bi Bi O O O O O", "tags": "1101001110111000010010110100001001100010000000110111110001011111001110111111111111212121212221121122212222212222121221221212122121211121211112221111111111111111111111", "positions_angstrom": [[8.184, 5.588, 13.134], [5.705, 7.52, 9.753], [6.332, 1.3, 5.438], [4.174, 4.325, 12.03], [5.314, 8.679, 8.645], [4.929, 1.329, 6.292], [4.379, 1.638, 12.191], [7.845, 3.564, 10.742], [1.035, 10.414, 12.976], [9.841, 3.925, 7.165], [6.314, 3.167, 11.097], [8.834, 1.129, 12.088], [2.279, 0.024, 11.939], [1.359, 10.039, 5.684], [8.41, 9.022, 7.632], [3.289, 8.158, 5.865], [5.456, 6.79, 6.661], [8.318, 4.745, 11.758], [3.045, 9.826, 7.877], [9.927, 9.384, 7.203], [4.432, 6.616, 10.252], [8.284, 3.799, 7.627], [1.182, 3.54, 11.894], [1.577, 0.398, 14.432], [10.483, 0.13, 6.33], [10.369, 7.522, 12.428], [7.74, 1.018, 6.212], [6.879, 6.454, 7.356], [4.402, 2.863, 6.372], [0.426, 1.409, 7.2], [2.723, 2.168, 10.249], [3.821, 6.833, 6.644], [3.861, 0.31, 5.601], [5.874, 3.019, 13.706], [4.092, 2.614, 19.062], [8.003, 7.577, 7.027], [0.567, 2.962, 7.591], [3.082, 6.84, 8.122], [1.632, 3.396, 10.359], [7.867, 2.301, 7.199], [8.279, 9.181, 9.224], [9.19, 0.723, 5.458], [6.716, 6.516, 8.975], [3.444, 5.372, 6.017], [4.472, 10.071, 8.651], [1.948, 3.514, 7.017], [8.22, 1.768, 13.457], [4.194, 10.478, 10.18], [2.856, 9.693, 6.247], [7.984, 4.401, 14.357], [8.747, 2.244, 10.953], [3.396, 5.754, 9.306], [6.544, 8.241, 10.946], [7.368, 2.844, 14.286], [8.104, 3.951, 9.218], [0.556, 2.949, 9.209], [3.469, 4.04, 6.967], [10.37, 0.838, 12.393], [7.447, 10.14, 6.994], [9.219, 7.96, 11.352], [5.141, 3.08, 12.227], [0.359, 8.928, 13.193], [3.837, 3.349, 16.155], [3.141, 4.104, 14.93], [3.98, 4.497, 8.472], [5.157, 0.792, 7.825], [2.205, 4.97, 10.092], [8.042, 10.296, 11.639], [3.344, 0.966, 11.137], [7.414, 4.981, 6.931], [8.039, 8.91, 10.797], [1.183, 6.815, 11.935], [7.442, 6.644, 20.349], [2.328, 0.098, 20.65], [7.654, 1.414, 20.374], [3.983, 5.126, 18.969], [0.523, 10.423, 18.95], [2.038, 9.806, 16.986], [5.802, 5.369, 20.775], [9.01, 4.567, 17.086], [5.848, 2.602, 20.91], [9.313, 2.656, 20.847], [2.304, 9.58, 24.554], [5.764, 7.907, 20.805], [2.302, 2.895, 23.028], [2.374, 3.857, 19.31], [5.802, 8.144, 23.034], [9.389, 9.24, 19.409], [4.052, 6.741, 22.548], [2.106, 6.628, 16.504], [9.304, 9.576, 24.558], [7.552, 9.263, 22.741], [2.302, 1.519, 24.5], [9.29, 7.835, 20.924], [8.418, 0.47, 18.564], [4.054, 0.23, 24.125], [2.272, 9.234, 19.089], [0.552, 6.535, 20.358], [2.303, 6.77, 24.503], [0.552, 9.263, 22.738], [0.555, 6.742, 22.547], [3.984, 10.401, 18.811], [0.552, 4.013, 22.735], [5.802, 2.896, 23.028], [7.554, 0.229, 24.126], [2.3, 4.328, 24.555], [7.551, 6.743, 22.547], [3.938, 7.096, 13.892], [4.051, 1.492, 22.544], [7.553, 5.479, 24.127], [0.555, 1.491, 22.542], [9.303, 2.895, 23.028], [9.219, 5.436, 20.206], [5.804, 4.324, 24.557], [0.792, 5.134, 18.561], [4.052, 5.479, 24.129], [7.554, 1.491, 22.543], [5.656, 9.155, 18.972], [0.553, 5.479, 24.126], [9.303, 6.766, 24.501], [0.566, 1.26, 20.478], [4.053, 4.013, 22.74], [2.274, 7.892, 20.815], [9.303, 8.145, 23.032], [9.276, 0.09, 20.878], [4.056, 9.266, 22.737], [9.303, 1.515, 24.497], [6.911, 5.534, 18.544], [2.304, 8.146, 23.031], [4.113, 1.175, 20.429], [0.554, 0.23, 24.124], [0.469, 7.937, 18.927], [5.665, 3.965, 19.327], [4.016, 7.906, 18.879], [5.802, 9.573, 24.562], [6.005, 0.127, 20.317], [9.303, 4.326, 24.555], [2.32, 2.599, 20.919], [5.208, 0.033, 15.731], [7.498, 2.958, 18.943], [3.997, 6.557, 20.418], [5.804, 1.514, 24.495], [7.553, 4.013, 22.738], [5.8, 6.765, 24.503], [8.556, 0.598, 16.461], [7.086, 4.984, 16.626], [6.612, 6.686, 15.868], [6.274, 10.165, 17.27], [6.906, 6.538, 13.15], [7.288, 2.29, 15.818], [9.412, 3.868, 18.965], [1.729, 1.076, 16.294], [3.902, 1.684, 15.908], [2.385, 5.09, 12.865], [5.763, 7.679, 14.346], [4.322, 8.823, 15.827], [6.268, 9.681, 14.334], [5.237, 3.928, 16.792], [10.368, 1.677, 16.438], [2.445, 8.128, 15.117], [0.992, 4.927, 16.372], [2.201, 5.362, 20.701], [9.537, 6.468, 13.452], [7.597, 8.231, 18.972], [0.594, 2.671, 19.01], [2.454, 3.314, 17.166]]}, "structure_after_r2SCAN": {"cell_angstrom": [10.5, 10.5, 30.0], "elements": "Si Si O O O Si O Si Si O O Si O O Si O O O O O O Si O O Si Si Si Si O O O Si O O O O Si O Si O O O O O Si O O O Si O O Si O Si O O Si O O O Si O Si O O O O O Si O Si O Hf O Hf O O O O O O O O O Hf Hf Hf Hf O O O O O O O Hf Hf Hf O O O O O Hf Hf O O O O Hf O Hf O O O Hf O Hf Hf O Hf O O Hf O O O O Hf Hf Hf O Hf O O O O O Hf O Hf O O O Bi Zr O O O O Zr Zr O Bi Zr O O O O Bi Bi O O O O O", "tags": "1101001110111000010010110100001001100010000000110111110001011111001110111111111111212121212221121122212222212222121221221212122121211121211112221111111111111111111111", "positions_angstrom": [[8.089, 5.602, 13.143], [5.706, 7.515, 9.753], [6.332, 1.3, 5.438], [4.006, 4.329, 12.154], [5.314, 8.679, 8.645], [4.929, 1.329, 6.292], [4.41, 1.672, 12.161], [7.728, 3.642, 10.733], [0.992, 10.444, 12.945], [9.841, 3.925, 7.165], [6.143, 3.382, 10.974], [8.769, 1.094, 12.142], [2.263, 0.107, 11.954], [1.359, 10.039, 5.684], [8.41, 9.022, 7.632], [3.289, 8.158, 5.865], [5.456, 6.79, 6.661], [8.217, 4.846, 11.717], [3.045, 9.826, 7.877], [9.927, 9.384, 7.203], [4.436, 6.607, 10.249], [8.284, 3.799, 7.627], [1.105, 3.507, 11.854], [1.458, 0.34, 14.459], [10.483, 0.13, 6.33], [10.325, 7.494, 12.439], [7.74, 1.018, 6.212], [6.879, 6.454, 7.356], [4.402, 2.863, 6.372], [0.426, 1.409, 7.2], [2.746, 2.221, 10.244], [3.821, 6.833, 6.644], [3.861, 0.31, 5.601], [5.963, 3.131, 13.582], [3.847, 2.231, 19.188], [8.003, 7.577, 7.027], [0.567, 2.962, 7.591], [3.082, 6.84, 8.122], [1.623, 3.422, 10.344], [7.867, 2.301, 7.199], [8.279, 9.181, 9.224], [9.19, 0.723, 5.458], [6.716, 6.516, 8.975], [3.444, 5.372, 6.017], [4.472, 10.071, 8.651], [1.948, 3.514, 7.017], [8.158, 1.595, 13.587], [4.173, 10.488, 10.176], [2.856, 9.693, 6.247], [8.141, 4.34, 14.27], [8.503, 2.27, 11.1], [3.387, 5.753, 9.308], [6.57, 8.198, 10.951], [7.396, 2.862, 14.232], [8.104, 3.951, 9.218], [0.556, 2.949, 9.209], [3.469, 4.04, 6.967], [10.337, 0.901, 12.383], [7.447, 10.14, 6.994], [9.275, 7.894, 11.253], [5.081, 3.154, 12.194], [0.331, 8.948, 13.087], [3.697, 2.953, 16.318], [3.24, 3.759, 15.051], [3.98, 4.497, 8.472], [5.157, 0.792, 7.825], [2.165, 4.989, 10.055], [8.08, 10.212, 11.682], [3.352, 1.007, 11.128], [7.414, 4.981, 6.931], [8.062, 8.858, 10.784], [1.155, 6.682, 12.21], [7.243, 6.246, 20.471], [2.123, -0.276, 20.745], [7.446, 1.027, 20.468], [3.756, 4.749, 19.083], [0.346, 10.068, 19.003], [2.091, 9.619, 17.003], [5.582, 4.992, 20.87], [8.878, 4.321, 17.239], [5.648, 2.23, 20.994], [9.09, 2.286, 20.948], [2.092, 9.202, 24.658], [5.564, 7.515, 20.95], [2.09, 2.518, 23.132], [2.143, 3.492, 19.394], [5.59, 7.767, 23.138], [9.184, 8.873, 19.47], [3.84, 6.364, 22.652], [1.299, 6.409, 16.343], [9.092, 9.198, 24.663], [7.34, 8.886, 22.845], [2.09, 1.142, 24.605], [9.106, 7.489, 21.017], [8.151, 0.075, 18.645], [3.842, -0.147, 24.23], [2.074, 8.882, 19.203], [0.353, 6.196, 20.47], [2.091, 6.392, 24.608], [0.34, 8.885, 22.842], [0.343, 6.365, 22.651], [3.808, 10.014, 18.926], [0.34, 3.636, 22.84], [5.59, 2.519, 23.133], [7.342, -0.149, 24.231], [2.088, 3.95, 24.659], [7.339, 6.366, 22.652], [3.599, 6.719, 13.895], [3.839, 1.114, 22.649], [7.341, 5.102, 24.231], [0.343, 1.114, 22.647], [9.091, 2.518, 23.132], [9.032, 5.067, 20.398], [5.592, 3.947, 24.662], [0.569, 4.781, 18.664], [3.84, 5.102, 24.233], [7.342, 1.114, 22.648], [5.473, 8.746, 19.17], [0.341, 5.101, 24.23], [9.091, 6.389, 24.605], [0.359, 0.89, 20.564], [3.841, 3.636, 22.844], [2.055, 7.532, 20.927], [9.091, 7.768, 23.136], [9.082, -0.281, 20.942], [3.844, 8.888, 22.841], [9.091, 1.138, 24.601], [6.786, 5.106, 18.7], [2.092, 7.768, 23.135], [3.913, 0.805, 20.542], [0.342, -0.147, 24.228], [0.284, 7.587, 19.022], [5.438, 3.58, 19.402], [3.805, 7.529, 19.038], [5.59, 9.196, 24.667], [5.8, -0.248, 20.472], [9.091, 3.948, 24.66], [2.072, 2.231, 21.012], [4.534, -0.609, 16.201], [7.309, 2.549, 18.993], [3.776, 6.161, 20.538], [5.592, 1.136, 24.6], [7.341, 3.636, 22.842], [5.588, 6.387, 24.608], [8.083, 0.504, 16.55], [6.878, 4.565, 16.751], [6.324, 6.203, 15.98], [5.977, 9.646, 17.419], [6.735, 6.438, 13.294], [7.252, 2.5, 15.822], [9.186, 3.534, 19.142], [1.496, 0.858, 16.373], [3.731, 1.296, 16.106], [2.234, 4.846, 13.116], [5.396, 7.289, 14.54], [3.933, 8.008, 16.12], [5.541, 9.294, 14.634], [5.058, 3.487, 17.108], [10.058, 1.198, 16.5], [2.119, 7.792, 15.059], [0.523, 4.544, 16.464], [1.978, 4.987, 20.808], [9.37, 6.576, 13.462], [7.392, 7.828, 19.115], [0.345, 2.308, 19.092], [2.237, 2.93, 17.239]]}, "run_times": ["melt and quench of 2 cells with the learned potential PET-MAD, 64 runs (166 atoms): 2,964 to 5,564 s each on 4 vCPUs (AMD EPYC).", "r²SCAN relaxation, 128 runs (166 atoms): 110 to 725 s each on 16 vCPUs (AMD EPYC, Intel Xeon).", "HSE06 single point, 4 runs (166 atoms): 494 to 808 s each on 16 vCPUs (AMD EPYC, Intel Xeon)."]}